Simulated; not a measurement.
{"formula": "Ta2WS6", "space_group": "C2/m", "property": "plasma frequency and Fermi velocity", "method": {"name": "r²SCAN+rVV10", "program": "The DFT code and BoltzTraP2 26.3.1", "known_error": "In our tests on 28 metals, its plasma frequencies missed the measured ones by 13% in the median and were mostly too high, most of all in the magnets Fe and FeSn, at 1.7 and 2.6 times the measured."}, "notes": ["BoltzTraP2 interpolated the bands from 14930 irreducible k-points. The sums over the Fermi surface are at 300 K, without spin–orbit coupling. The plasma frequency is Drude's, unscreened. All electrons are taken to have one mean free path λ, which isn't calculated. Correlations that make electrons heavier are left out."], "structure": {"cell": {"a": 15.61, "b": 3.361, "c": 7.114, "beta": 109.8}, "sites": [["Ta", "4i", 0.3499, 0, 0.7013], ["W", "2a", 0, 0, 0], ["S", "4i", 0.1676, 0, 0.0716], ["S", "4i", 0.1724, 0, 0.5669], ["S", "4i", 0.4919, 0, 0.2453]], "relaxed_in": "r²SCAN+rVV10", "starting_structure": "a calculated one from the Alexandria database"}, "values": {"plasma_frequency_eV": 1.82, "rms_fermi_velocity_1e5_m_per_s": 2.95, "resistivity_times_mean_free_path_1e-16_ohm_m2": 47.2, "lowest_plasma_frequency_eV": 0.98, "highest_plasma_frequency_eV": 2.73, "resistivity_times_mean_free_path_along_best_axis_1e-16_ohm_m2": 22.6, "resistivity_times_mean_free_path_along_worst_axis_1e-16_ohm_m2": 135}, "ground_state": {"method": "r²SCAN+rVV10", "program": "dft", "energy_above_hull_meV_per_atom": 84, "magnetic_order": "none"}, "notes_on_the_results": {"notes": ["The plasma frequency is 2.73 eV along b, 1.26 at 5° from the normal to the ab plane and 0.98 at 5° from a, with a root mean square of 1.82. On their own k-mesh, these sums have 0.29 states per eV and atom at the Fermi level.", "The resistivity times λ is 22.6 × 10⁻¹⁶ Ω m² along b, 84.0 at 11° from the normal to the ab plane and 135 at 11° from a, with a harmonic mean of 47.2."]}, "run_times": {"this_property": ["r²SCAN+rVV10 single point with band energies, 22 runs (9 atoms, 288 k-points): from 10 s (bands at 128 k-points) to 55 s (bands at 1,798 k-points) on 16 vCPUs (Intel Xeon), summing to 10 min.", "BoltzTraP2, band interpolation and Boltzmann transport, 4 runs (9 atoms, 4 bands): from 3 s (128 irreducible k-points) to 23 s (2,360 irreducible k-points) on 4 vCPUs (AMD EPYC), summing to 33 s.", "BoltzTraP2, band interpolation and Boltzmann transport, 2 runs (9 atoms, 4 bands): 2.1 min (7,192 irreducible k-points) and 11 min (14,930 irreducible k-points) on 32 vCPUs.", "Together these used 9.7 vCPU-hours."]}}